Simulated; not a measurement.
{"formula": "Rb3PbZn2F9", "space_group": "P-3m1", "property": "relaxed structure and formation energy", "method": {"name": "r²SCAN", "program": "dft", "known_error": "On oxides and halides in our tests, it missed measured formation enthalpies by 0.07 eV per atom and volumes by 1% on average. Its competing phases and elements may have used any of our builds. Put on one zero, their energies agreed within 0.13 meV per atom in nine of ten, but about one magnetic run in fifty ended in another state."}, "notes": ["A learned potential took the relaxation's first steps, and DFT finished it. No distortion of lower symmetry was looked for, except any that an order of spins or orbitals brings, so the crystal may be unstable against one.", "The values with spin–orbit coupling rest on a further run, with no atom moved. All the others leave it out. In our tests on four compounds of Pb, formation energies lay 0.12 eV per atom below measured enthalpies on average without the coupling, and 0.03 below with it.", "The hull is built from a list of measured and predicted phases of these elements, in the same method. Most of those were relaxed by a learned potential and then loosely by DFT, which in a few left the potential's cell as it was.", "Without spin–orbit coupling, which lowers free atoms of Tl, Pb, Bi and Po, the cohesive energy is too high.", "A label such as Rb1 counts that element's sites, in the structure's order.", "The formation energy is relative to bcc Rb, fcc Pb, hcp Zn and F₂ molecules.", "Our list of phases has no other structure of this formula, so none was compared.", "Without spin–orbit coupling, the gap in r²SCAN of a halide of Tl or Pb is typically about 10% too narrow.", "With spin–orbit coupling a gap in r²SCAN is usually too narrow, so it needn't be nearer the real one than the gap without."], "values": {"formation_energy_eV_per_atom": -2.761, "energy_above_hull_meV_per_atom": 22, "cohesive_energy_eV_per_atom": 3.82, "band_gap_eV": 4.42, "gap_is_direct": false, "least_direct_gap_eV": 5.14, "density_g_per_cm3": 5.25, "volume_Å3_per_atom": 16.15, "magnetic_order": "none", "formation_energy_with_spin_orbit_eV_per_atom": -2.737, "band_gap_with_spin_orbit_eV": 4.06, "least_direct_gap_with_spin_orbit_eV": 4.56, "dimensions_of_bonding": 3, "is_polar": false, "nearest_neighbours_Å": {"Zn–F": 2.01, "Pb–F": 2.4, "Rb–F": 2.96}, "neighbours": {"Rb1": "12 F (6 at 2.99 and 6 at 3.03 Å) [RbF₁₂ cuboctahedron]", "Rb2": "12 F (3 at 2.96, 6 at 3.03 and 3 at 3.35 Å) [RbF₁₂ cuboctahedron]", "Pb": "6 F at 2.40 Å [PbF₆ octahedron, angles 85 to 95°]", "Zn": "6 F (3 at 2.01 and 3 at 2.08 Å) [ZnF₆ octahedron]", "F1": "2 Zn at 2.08 Å (180° apart) and 4 Rb (2 at 2.96 and 2 at 3.03 Å)", "F2": "1 Zn at 2.01 Å, 1 Pb at 2.40 Å (Zn–F–Pb 178°) and 4 Rb (1 at 2.99, 2 at 3.03 and 1 at 3.35 Å)"}, "shortest_distances_of_other_pairs_Å": {"Rb–Zn": 3.52, "Rb–Pb": 3.78}, "lowest_mixture_of_other_formulas": [{"formula": "Rb3Zn2F7", "space_group": "I4/mmm", "share_of_atoms": 0.8, "formation_energy_eV_per_atom": -2.84, "structure_is_by_analogy": true}, {"formula": "PbF2", "space_group": "Fm-3m", "share_of_atoms": 0.2, "formation_energy_eV_per_atom": -2.557, "structure_is_from": "the Materials Project"}], "energy_above_that_mixture_meV_per_atom": 22}, "structure": {"cell": {"a": 6.051, "c": 7.641}, "sites": [["Rb", "1a", 0, 0, 0], ["Rb", "2d", "1/3", "2/3", 0.3127], ["Pb", "1b", 0, 0, 0.5], ["Zn", "2d", "1/3", "2/3", 0.852], ["F", "3e", 0.5, 0, 0], ["F", "6i", 0.1786, 0.8214, 0.6957]], "relaxed_in": "r²SCAN", "before_relaxation": {"source": "a calculated one from the Alexandria database", "space_group": "P-3m1", "cell": {"a": 6.169, "c": 7.761}, "sites": [["Rb", "1a", 0, 0, 0], ["Rb", "2d", "1/3", "2/3", 0.3106], ["Pb", "1b", 0, 0, 0.5], ["Zn", "2d", "1/3", "2/3", 0.8493], ["F", "3e", 0.5, 0, 0], ["F", "6i", 0.178, 0.822, 0.6936]]}}, "notes_on_the_results": {"notes": ["Through its 6 F, Pb shares corners with 6 Zn. Through its 6 F, Zn shares corners with 3 Pb and 3 Zn (Zn–F–Zn 180°). That count leaves out Rb.", "No moments survive from a start with parallel spins.", "The band gap is indirect, from H to A. The least direct gap lies at M."]}, "run_times": {"relaxation_and_ground_state": ["The learned potential PET-MAD, first guess at the structure, which DFT may not use (15 atoms): 16 s on 4 vCPUs (AMD EPYC).", "r²SCAN single point, 3 runs (15 atoms): from 5 s (36 k-points) to 11 s (144 k-points) on 4 vCPUs (AMD EPYC), summing to 23 s.", "r²SCAN relaxation (15 atoms, 36 k-points, 5 steps): 6 s on 4 vCPUs (AMD EPYC).", "r²SCAN single point with band energies, 2 runs (15 atoms, 36 k-points): 5 s (bands at 14 k-points) and 7 s (bands at 39 k-points) on 4 vCPUs (AMD EPYC).", "r²SCAN+SOC single point with band energies, 2 runs (15 atoms, 36 k-points): 9 s (bands at 9 k-points) and 13 s (with a search for the band edges over many further k-points) on 16 vCPUs (Intel Xeon).", "Together these used 9.7 vCPU-minutes."]}}